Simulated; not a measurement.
{"formula": "Sr2AlTiS5", "space_group": "Cmc2_1", "property": "band gap", "method": {"name": "HSE06, without phonons or spin–orbit coupling", "program": "dft", "known_error": "In our tests on 44 magnetic insulators of 3d metals, HSE06 missed the measured gap, mostly an edge of absorption, by 0.7 eV on average, and was usually too wide."}, "notes": ["HSE06's band edges were sought on its k-mesh, at points where the ground state's bands lie at or near their edges, and where its own levels pointed to a narrower gap. So a place that symmetry doesn't fix is usually taken from those bands, and is only rough.", "HSE06 can hold up moments and open a false gap in a compound that is really a metal, as many with one d electron or a mixed valence are.", "Coordinates of k are in the reciprocal axes of the conventional cell.", "The remaining notes are on the crystal's structure and ground state.", "r²SCAN can choose the wrong magnetic order, or give one to a crystal that really has none."], "structure": {"cell": {"a": 3.864, "b": 17.115, "c": 12.154}, "sites": [["Sr", "4a", 0, 0.1187, 0], ["Sr", "4a", 0, 0.1325, 0.3742], ["Al", "4a", 0, 0.4366, 0.249], ["Ti", "4a", 0, 0.2134, 0.6607], ["S", "4a", 0, 0.0535, 0.6474], ["S", "4a", 0, 0.2923, 0.0311], ["S", "4a", 0, 0.3104, 0.3056], ["S", "4a", 0, 0.35, 0.6819], ["S", "4a", 0, 0.5003, 0.4059]], "relaxed_in": "r²SCAN", "starting_structure": "a calculated one from the Alexandria database"}, "values": {"band_gap_eV": 2.4, "gap_type": "indirect", "valence_top_at": "near k = (0.3, 0.5, 0.5)", "conduction_bottom_at": "zone-boundary point k = (0.5, 0.5, 0.5)", "least_direct_gap_eV": 2.46, "least_direct_gap_at": "near k = (0.3, 0.5, 0.5)", "sizes_of_the_largest_moments_within_atomic_spheres_μB": {"Ti": 0.8}}, "ground_state": {"method": "r²SCAN", "program": "dft", "energy_above_hull_meV_per_atom": 40, "band_gap_eV": 0.68, "magnetic_order": "antiferromagnetic"}, "run_times": {"this_property": ["HSE06 single point with band energies (18 atoms, 20 k-points, bands at 7 k-points, spin-polarised): 1.7 min on 16 vCPUs (AMD EPYC)."]}}